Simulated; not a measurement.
{"formula": "Y4RhBi", "space_group": "P2_1/m", "property": "orbital make-up of the electronic states", "method": {"name": "r²SCAN, with Löwdin's projections of the states", "program": "our DFT code", "known_error": "In our tests on 61 crystals, our DFT code and VASP agreed within 0.05 eV on a centre and 1 point on a share nine times in ten, but another choice of orbitals often changes a share by 10 to 60% of itself, and typically moves a centre by 0.1 eV, or by 0.3 for an early metal's d and 0.7 for a metal's p."}, "notes": ["Our DFT code projects the states on free atoms' orbitals, made orthogonal by Löwdin's method, and our own script averages over energy, so counts and shares are approximate.", "A shell's centre is the mean energy of the middle 80% of its filled states, over all its element's atoms, and its marks are the means around their 10% and 90% points. Its count includes its share of the bonds, so a formally empty shell has one too.", "Energies are from the Fermi level, and states are counted down to −12 eV, or −17 for Y 4d, Bi 6s and Bi 6p. A shell may have gaps between its marks, so its centre is a mean and needn't be a level. Weight in a distant band can pull a mark far out, and the centre too.", "Densities of states are of both spins, and are converged to about 5%, except beside narrow peaks and in dips. Those at the Fermi level are averaged over about 0.1 eV, so beside a steep edge they take in its tail.", "The rest of the states lies in shells that aren't named, such as most elements' outer s, or in no orbital, as between the atoms. Most metals' empty p shells aren't projected on, so their neighbours' counts and shares take in part of that weight.", "The d shell of Y is wide enough to take in part of the neighbours' states, so its weight in the filled states and at the Fermi level can be too high.", "These states are calculated without spin–orbit coupling, which would split Bi 6p."], "caution": "The crystal's structure or ground state is in some doubt; see the notes after the results.", "values": {"filled_shells": {"Y 4d": {"electrons_per_atom": 2.0, "centre_eV": -1.7, "lower_mark_eV": -3.7, "upper_mark_eV": -0.2}, "Rh 4d": {"electrons_per_atom": 8.4, "centre_eV": -2.69, "lower_mark_eV": -3.2, "upper_mark_eV": -2.1}, "Bi 6s": {"electrons_per_atom": 1.6, "centre_eV": -11.29, "lower_mark_eV": -11.6, "upper_mark_eV": -9.8}, "Bi 6p": {"electrons_per_atom": 3.9, "centre_eV": -2.86, "lower_mark_eV": -4.1, "upper_mark_eV": -1.4}}, "states_at_the_fermi_level_per_eV_per_atom": 0.72, "mean_states_per_eV_per_atom_in_ranges_from_the_fermi_level": {"−1.5 to 0 eV": 0.63, "−0.3 to 0 eV": 0.8, "0 to 0.3 eV": 0.8, "0 to 1.5 eV": 0.9}, "shares_at_the_fermi_level_percent": {"Y 4d": 77, "Rh 4d": 5, "Bi 6p": 4, "the rest": 14}, "states_at_the_fermi_level_per_eV_per_atom_of_its_element": {"Y 4d": 0.84, "Rh 4d": 0.2, "Bi 6s": 0.018, "Bi 6p": 0.15}}, "structure": {"cell": {"a": 6.225, "b": 6.671, "c": 8.667, "beta": 109.69}, "sites": [["Y", "2e", 0.0631, 0.25, 0.411], ["Y", "2e", 0.0998, 0.25, 0.8747], ["Y", "4f", 0.4906, 0.501, 0.296], ["Rh", "2e", 0.7631, 0.25, 0.5691], ["Bi", "2e", 0.7084, 0.25, 0.0471]], "relaxed_in": "r²SCAN", "starting_structure": "a calculated one from the Alexandria database"}, "ground_state": {"method": "r²SCAN", "program": "our DFT code", "energy_above_hull_meV_per_atom": 63, "magnetic_order": "ferromagnetic"}, "notes_on_the_results": {"notes": ["Within 1.5 eV of the Fermi level the density of states, per eV and atom and averaged over about 0.1 eV, is highest (1.15) at the upper end of that range. Within 1.5 eV of the Fermi level it is lowest (0.32) at the lower end of that range.", "The remaining notes are on the crystal's structure and ground state.", "DFT often gives a metal weak moments that the real one lacks, so this one's may not be real."]}, "run_times": {"this_property": ["Our DFT code, r²SCAN single point with density of states, 2 runs (12 atoms, 180 k-points, 880-point k-mesh for the density of states, spin-polarised): 2.2 to 3.8 min each on 16 vCPUs."]}}